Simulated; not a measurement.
{"material": "amorphous SiO₂/largely crystalline HfO₂ with an oxide layer of 75% Zr and 25% B", "family": "dipole layers between amorphous silica and largely crystalline hafnia", "design": {"dopant": "B", "codopant": "Zr", "share": 75}, "added_cations_1e14_per_cm2": {"B": 1.81, "Zr": 5.44}, "method": "Learned potentials made this structure. NEP89 quenched the two films, and PET-MAD relaxed them, and then, with every mass set to 25 u, melted the middle of the stack at 5000 K, held it at 3200 K for 4.5 ps, cooled it to 1400 K in 9 ps and then to 100 K, and relaxed it. r²SCAN at 500 eV (PAW, Γ point, dipole correction) then relaxed it for up to 12 steps, towards 0.12 eV/Å. Atoms tagged 0 stayed where the potentials put them, and those tagged 2 moved as one body. The undoped stacks' and crystalline oxides' values were calculated beforehand in the DFT code, with the same PAW files. A threshold shift is the vacuum step of a blank, which is the same stack with a layer of HfO₂, less this stack's.", "check_against_measurements": "This method missed its check: for six elements, differences between mean shifts were 0.32 V off, where 0.25 was allowed and predicting no change gives 0.44. That supports a large change's direction, and not its size. The other quantities are unchecked. No measured shift was compared for B. No measured shift was compared for Zr.", "limits": "There is no silicon channel, gate metal or fixed charge, and the layer was put at the interface by hand. The potentials have no explicit long-range electrostatics. PET-MAD's energies favour large dipoles more than r²SCAN's do, so it probably exaggerates differences between layers. The slab's free faces can set its gap. The melt's height is fixed by an assumed volume for each oxide, which the added thickness mostly repeats.", "note": "This is one small glass. Its step scatters from glass to glass by 0.6 to 1.2 V, depending on the layer, so only the mean of many is a prediction. A state's shares are as the DFT code divides it among the atoms, and another division would give other shares.", "zero_of_the_shifts": "The blank only adds HfO₂ to HfO₂, which should shift nothing, yet its vacuum step lies 0.26 ± 0.05 V from that of the stack with no layer, for an unknown cause. So the zero of these shifts is unsure by about that much, and those from the blank were mostly more negative than the measured ones. This layer's mean shift is negative from the blank and positive from the stack with no layer, so the calculation doesn't show which way it moves a threshold.", "threshold_shift_of_all_cells_V": {"mean": -0.106, "standard_error": 0.074, "cells": 128, "mean_from_the_stack_with_no_layer": 0.158}, "r2SCAN": {"vacuum_step_hafnia_less_silica_eV": -0.884, "slab_gap_eV": 3.872, "highest_filled_state_shares": {"O": 0.94, "Si": 0.0, "Hf": 0.06, "Zr": 0.0, "B": 0.0}, "lowest_empty_state_shares": {"O": 0.31, "Si": 0.02, "Hf": 0.06, "Zr": 0.61, "B": 0.0}, "threshold_shift_V": -0.938, "largest_force_left_eV_per_angstrom": 0.305, "dopants": {"B": {"effective_coordination_number": 3.43, "oxygen_bond_angstrom": 1.423, "share_of_its_oxygens_on_Si": 0.29, "share_of_its_oxygens_on_Hf": 0.71}, "Zr": {"effective_coordination_number": 4.92, "oxygen_bond_angstrom": 2.069, "share_of_its_oxygens_on_Si": 0.34, "share_of_its_oxygens_on_Hf": 0.76}}, "Si_O_Si_bridges": 41, "oxygens_on_one_Si": 14, "O_O_bonds": 0}, "structure_from_the_learned_potentials": {"cell_angstrom": [10.5, 10.5, 29.0], "elements": "O O Si O O O O O O Si Si Si Si O O Si O Si O O O Si Si O O Si O O Si O O O O Si O Si Si O O Si O O O O O O O O Si O O O Si O O O O Si Si Si Si O Si Si O O O O O Si O O Hf O O Hf O Hf Hf O O O Hf Hf O O Hf O Hf O Hf O O O Hf O Hf O O O O O Hf O O O O O O O O O O O O O O O O Hf O O Hf Hf O O O Hf O O Hf Hf O O O Hf O O Hf Hf O Hf Hf Hf Zr O O O B O O O Zr O O Zr O B Zr O O O O O Zr O Zr", "tags": "11001001010010001110111011101010100111100110100101100101011000010011101021212121212121112222221211111221222211121111211111121122221122221221212211111111111111111111111", "positions_angstrom": [[2.738, 5.25, 12.307], [4.562, 8.667, 9.908], [0.344, 5.976, 6.236], [9.718, 9.804, 5.424], [2.836, 2.12, 9.06], [4.152, 6.838, 7.922], [7.251, 0.693, 5.308], [8.878, 2.764, 11.96], [0.529, 8.757, 7.543], [5.376, 10.031, 13.544], [0.458, 9.596, 8.915], [3.5, 6.407, 6.495], [2.71, 4.182, 13.519], [6.832, 5.11, 6.786], [0.654, 3.058, 7.967], [5.507, 4.121, 6.654], [7.09, 10.236, 9.779], [8.366, 9.508, 10.484], [7.795, 5.814, 9.171], [6.113, 8.684, 7.928], [0.553, 4.717, 11.139], [4.041, 3.225, 9.376], [7.481, 6.482, 10.665], [4.323, 5.068, 6.039], [1.885, 6.718, 10.216], [1.925, 8.086, 11.085], [0.142, 1.074, 13.016], [5.189, 3.599, 8.162], [1.196, 2.016, 9.08], [5.562, 2.706, 5.782], [5.84, 6.644, 11.001], [8.28, 10.356, 7.512], [4.726, 0.8, 12.751], [6.818, 10.139, 8.195], [4.544, 0.043, 5.392], [2.064, 5.237, 10.822], [3.497, 1.638, 16.907], [5.694, 8.868, 12.43], [9.568, 9.137, 9.512], [5.759, 1.071, 5.945], [3.595, 9.379, 7.543], [2.742, 4.975, 14.944], [4.808, 2.674, 10.732], [9.48, 6.137, 7.165], [8.397, 3.557, 14.057], [8.721, 3.647, 7.516], [3.735, 7.748, 5.533], [1.656, 9.263, 9.987], [0.486, 8.895, 5.909], [0.463, 2.025, 10.562], [7.952, 8.027, 10.968], [1.92, 6.02, 6.713], [4.563, 8.34, 8.347], [7.927, 4.675, 17.327], [1.916, 9.595, 5.464], [3.096, 4.492, 9.808], [0.292, 7.362, 5.339], [4.899, 7.972, 11.33], [5.012, 2.355, 12.328], [8.717, 0.44, 6.04], [3.476, 9.358, 5.914], [0.119, 4.393, 5.757], [10.071, 3.192, 6.751], [9.903, 1.468, 11.67], [9.642, 1.796, 6.039], [0.574, 0.648, 8.539], [3.359, 7.968, 11.906], [0.761, 8.18, 12.193], [4.017, 3.237, 13.264], [8.234, 5.179, 7.653], [6.726, 10.429, 14.301], [5.866, 0.78, 7.542], [6.71, 5.951, 22.165], [9.027, 2.506, 18.124], [4.961, 7.064, 21.874], [5.53, 7.711, 15.652], [6.709, 4.578, 23.637], [4.782, 6.948, 19.176], [1.462, 3.287, 23.265], [6.125, 8.509, 19.334], [3.212, 4.578, 23.636], [6.806, 0.284, 20.051], [8.461, 8.537, 23.261], [0.964, 1.548, 14.706], [1.464, 9.792, 21.678], [1.708, 7.638, 15.614], [7.268, 1.587, 18.514], [2.361, 5.074, 17.532], [3.21, 5.951, 22.162], [3.21, 9.828, 23.637], [10.211, 0.704, 22.161], [10.211, 4.58, 23.638], [3.211, 2.137, 23.692], [6.711, 7.387, 23.69], [0.321, 1.572, 18.314], [1.462, 4.542, 21.681], [8.15, 9.007, 19.578], [0.024, 0.406, 19.918], [4.988, 5.011, 18.289], [0.037, 6.582, 17.682], [7.044, 8.575, 16.405], [8.459, 4.542, 21.682], [8.461, 3.287, 23.264], [3.439, 8.564, 19.335], [10.211, 2.139, 23.689], [3.21, 7.387, 23.687], [4.961, 1.816, 21.874], [10.211, 7.39, 23.689], [5.212, 1.79, 18.822], [10.344, 8.25, 19.545], [5.546, 5.808, 15.243], [8.459, 9.792, 21.677], [0.433, 3.134, 19.464], [1.384, 9.996, 17.676], [4.069, 0.114, 17.364], [3.042, 0.434, 20.099], [8.46, 7.067, 21.873], [3.244, 5.996, 20.098], [7.112, 3.24, 19.712], [5.075, 3.658, 19.768], [6.502, 5.812, 20.066], [3.19, 3.271, 19.941], [8.673, 3.236, 16.209], [6.71, 0.701, 22.164], [4.434, 2.887, 16.481], [8.359, 10.256, 18.049], [10.21, 9.83, 23.63], [1.462, 8.537, 23.261], [4.96, 9.789, 21.68], [1.462, 1.819, 21.874], [1.546, 9.414, 19.624], [1.78, 4.503, 19.495], [4.962, 4.54, 21.679], [6.712, 2.137, 23.69], [6.712, 9.828, 23.636], [4.961, 8.535, 23.263], [1.335, 9.958, 14.644], [8.461, 1.818, 21.873], [3.21, 0.702, 22.165], [0.965, 5.689, 16.209], [1.46, 7.067, 21.872], [4.76, 10.245, 19.416], [10.21, 5.952, 22.165], [4.962, 3.286, 23.263], [8.229, 4.95, 19.285], [4.431, 9.202, 14.68], [4.353, 7.341, 17.145], [9.949, 1.286, 15.976], [9.969, 6.96, 18.95], [9.237, 9.057, 14.736], [2.841, 1.101, 15.471], [7.27, 1.645, 16.457], [8.048, 10.21, 15.833], [8.945, 0.184, 11.429], [8.298, 5.615, 11.791], [4.231, 4.846, 16.423], [10.455, 6.077, 14.155], [7.857, 2.944, 12.947], [0.344, 8.209, 14.124], [0.036, 3.919, 16.032], [6.566, 2.673, 12.712], [8.483, 7.078, 18.889], [1.32, 3.331, 13.584], [2.15, 2.126, 17.652], [9.849, 4.797, 12.711], [10.211, 5.784, 19.912], [2.588, 9.467, 16.116]]}, "structure_after_r2SCAN": {"cell_angstrom": [10.5, 10.5, 29.0], "elements": "O O Si O O O O O O Si Si Si Si O O Si O Si O O O Si Si O O Si O O Si O O O O Si O Si Si O O Si O O O O O O O O Si O O O Si O O O O Si Si Si Si O Si Si O O O O O Si O O Hf O O Hf O Hf Hf O O O Hf Hf O O Hf O Hf O Hf O O O Hf O Hf O O O O O Hf O O O O O O O O O O O O O O O O Hf O O Hf Hf O O O Hf O O Hf Hf O O O Hf O O Hf Hf O Hf Hf Hf Zr O O O B O O O Zr O O Zr O B Zr O O O O O Zr O Zr", "tags": "11001001010010001110111011101010100111100110100101100101011000010011101021212121212121112222221211111221222211121111211111121122221122221221212211111111111111111111111", "positions_angstrom": [[2.864, 5.278, 12.028], [4.565, 8.688, 9.896], [0.344, 5.976, 6.236], [9.718, 9.804, 5.424], [2.857, 2.07, 8.995], [4.152, 6.838, 7.922], [7.251, 0.693, 5.308], [8.871, 2.812, 11.726], [0.529, 8.757, 7.543], [5.404, 10.11, 13.374], [0.458, 9.596, 8.915], [3.5, 6.407, 6.495], [2.825, 4.266, 13.277], [6.832, 5.11, 6.786], [0.654, 3.058, 7.967], [5.507, 4.121, 6.654], [7.114, 10.25, 9.776], [8.393, 9.52, 10.477], [7.8, 5.82, 9.152], [6.113, 8.684, 7.928], [0.573, 4.806, 10.967], [4.012, 3.222, 9.286], [7.499, 6.499, 10.64], [4.323, 5.068, 6.039], [1.963, 6.786, 10.038], [1.979, 8.104, 10.98], [0.012, 1.294, 13.077], [5.189, 3.599, 8.162], [1.22, 2.006, 9.062], [5.562, 2.706, 5.782], [5.854, 6.638, 10.961], [8.28, 10.356, 7.512], [4.784, 0.838, 12.521], [6.818, 10.139, 8.195], [4.544, 0.043, 5.392], [2.079, 5.284, 10.606], [3.608, 1.726, 16.37], [5.739, 8.865, 12.353], [9.577, 9.109, 9.499], [5.759, 1.071, 5.945], [3.595, 9.379, 7.543], [2.852, 5.124, 14.656], [4.794, 2.753, 10.633], [9.48, 6.137, 7.165], [8.452, 3.637, 13.829], [8.721, 3.647, 7.516], [3.735, 7.748, 5.533], [1.706, 9.32, 9.937], [0.486, 8.895, 5.909], [0.556, 2.024, 10.57], [7.955, 8.044, 10.958], [1.92, 6.02, 6.713], [4.563, 8.34, 8.347], [8.055, 4.819, 16.994], [1.916, 9.595, 5.464], [3.025, 4.489, 9.562], [0.292, 7.362, 5.339], [4.914, 7.958, 11.292], [5.067, 2.408, 12.192], [8.717, 0.44, 6.04], [3.476, 9.358, 5.914], [0.119, 4.393, 5.757], [10.071, 3.192, 6.751], [9.924, 1.527, 11.636], [9.642, 1.796, 6.039], [0.574, 0.648, 8.539], [3.372, 7.963, 11.865], [0.77, 8.179, 12.03], [4.133, 3.316, 13.148], [8.234, 5.179, 7.653], [6.747, 10.492, 14.139], [5.866, 0.78, 7.542], [6.859, 6.078, 21.829], [9.134, 2.693, 17.9], [5.11, 7.192, 21.538], [5.734, 7.819, 15.297], [6.858, 4.706, 23.301], [4.951, 7.073, 18.812], [1.612, 3.415, 22.929], [6.274, 8.634, 19.003], [3.361, 4.706, 23.3], [6.956, 0.383, 19.738], [8.61, 8.665, 22.925], [1.117, 1.734, 14.635], [1.613, 9.92, 21.342], [1.815, 7.715, 15.376], [7.399, 1.726, 18.259], [2.521, 5.183, 17.208], [3.359, 6.078, 21.826], [3.359, 9.956, 23.301], [10.36, 0.832, 21.825], [10.36, 4.708, 23.302], [3.36, 2.265, 23.356], [6.86, 7.515, 23.354], [0.393, 1.615, 17.92], [1.611, 4.67, 21.345], [8.292, 9.115, 19.268], [0.163, 0.524, 19.598], [5.169, 5.132, 17.932], [0.163, 6.628, 17.385], [7.165, 8.68, 16.221], [8.608, 4.67, 21.346], [8.61, 3.414, 22.928], [3.581, 8.693, 18.92], [10.36, 2.267, 23.353], [3.359, 7.514, 23.351], [5.11, 1.943, 21.538], [10.36, 7.518, 23.353], [5.374, 1.904, 18.53], [10.503, 8.339, 19.221], [5.703, 5.918, 14.874], [8.608, 9.92, 21.341], [0.705, 3.231, 18.933], [1.501, 10.11, 17.394], [4.148, 0.286, 17.028], [3.186, 0.556, 19.76], [8.609, 7.194, 21.537], [3.439, 6.116, 19.759], [7.216, 3.389, 19.42], [5.184, 3.798, 19.432], [6.641, 5.946, 19.729], [3.304, 3.405, 19.501], [8.776, 3.335, 15.945], [6.86, 0.829, 21.828], [4.538, 3.015, 16.155], [8.541, 10.398, 17.77], [10.359, 9.958, 23.294], [1.611, 8.665, 22.925], [5.11, 9.916, 21.344], [1.611, 1.946, 21.538], [1.688, 9.522, 19.307], [1.898, 4.691, 19.162], [5.111, 4.668, 21.343], [6.861, 2.265, 23.354], [6.86, 9.956, 23.3], [5.11, 8.662, 22.927], [1.334, 10.077, 14.516], [8.61, 1.946, 21.537], [3.36, 0.829, 21.829], [1.094, 5.751, 15.91], [1.61, 7.195, 21.536], [4.89, 10.382, 19.067], [10.359, 6.08, 21.829], [5.111, 3.414, 22.927], [8.366, 5.062, 18.955], [4.462, 9.269, 14.482], [4.536, 7.418, 16.767], [10.022, 1.361, 15.842], [10.104, 7.057, 18.64], [9.25, 9.119, 14.485], [3.13, 1.116, 14.911], [7.381, 1.775, 16.206], [8.156, 10.317, 15.616], [9.029, 0.195, 11.389], [8.33, 5.634, 11.745], [4.393, 4.993, 16.089], [10.536, 6.172, 13.968], [7.897, 3.02, 12.727], [0.399, 8.322, 13.955], [0.161, 3.947, 15.652], [6.611, 2.722, 12.553], [8.629, 7.183, 18.58], [1.45, 3.414, 13.338], [2.078, 2.157, 16.807], [9.935, 4.836, 12.598], [10.359, 5.881, 19.606], [2.719, 9.529, 15.836]]}, "run_times": ["melt and quench of 2 cells with the learned potential PET-MAD, 64 runs (167 atoms): 2,121 to 6,222 s each on 4 vCPUs (AMD EPYC, Intel Xeon).", "r²SCAN relaxation, 128 runs (167 atoms): 126 to 1,137 s each on 16 vCPUs (AMD EPYC, Intel Xeon).", "HSE06 single point, 4 runs (167 atoms): 639 to 1,405 s each on 16 vCPUs (AMD EPYC, Intel Xeon)."]}